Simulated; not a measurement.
{"formula": "V2P4S13", "space_group": "P-1", "property": "lattice thermal conductivity", "of": {"temperature_K": 600}, "method": {"name": "the phonons' Boltzmann equation with three-phonon, four-phonon and isotope scattering but none by spins, and wave-like tunnelling between branches, on forces from r²SCAN+rVV10", "program": "The DFT code, phono3py 4.13 and FourPhonon 1.3, with our own scripts for the force constants", "known_error": "Our test against measurement left out runs that failed such a check."}, "notes": ["The forces are those of the ferrimagnetic state that was calculated, at 0 K. Heat that the spins carry is left out, and so is their scattering of phonons. That scattering would lower the lattice's part, above all where the spins are disordered. In our test at 300 K, MnF₂, MnO and MnTe, and NiO and Fe₂O₃ with a U, came out at 0.7 to 1.4 times their measured conductivities, but Cr₂O₃ at 3.4 times.", "An element's sites are numbered in the order in which the structure lists them.", "Wavevectors q are in the reciprocal axes of the conventional cell.", "The remaining notes are on the crystal's structure and ground state.", "Without a U, the gap in r²SCAN+rVV10 of a compound with moments on an open d shell can be several times too narrow.", "r²SCAN+rVV10 can choose the wrong magnetic order, or give one to a crystal that really has none."], "caution": "Some of these results are doubtful; see the notes after them.", "structure": {"cell": {"a": 9.112, "b": 9.717, "c": 11.637, "alpha": 72.34, "beta": 69.34, "gamma": 69.78}, "sites": [["V", "2i", 0.1021, 0.0034, 0.1122], ["V", "2i", 0.3953, 0.4976, 0.3889], ["P", "2i", 0.0027, 0.257, 0.8937], ["P", "2i", 0.2594, 0.4286, 0.2228], ["P", "2i", 0.2761, 0.0659, 0.2523], ["P", "2i", 0.3744, 0.7677, 0.4789], ["S", "2i", 0.0263, 0.1788, 0.7432], ["S", "2i", 0.0363, 0.1344, 0.2849], ["S", "2i", 0.0747, 0.5069, 0.1284], ["S", "2i", 0.1547, 0.8464, 0.9587], ["S", "2i", 0.1739, 0.3904, 0.408], ["S", "2i", 0.1962, 0.7069, 0.456], ["S", "2i", 0.2062, 0.2066, 0.9434], ["S", "2i", 0.3591, 0.999, 0.4155], ["S", "2i", 0.3679, 0.9133, 0.1431], ["S", "2i", 0.3809, 0.7335, 0.6552], ["S", "2i", 0.4006, 0.2339, 0.1472], ["S", "2i", 0.4164, 0.5551, 0.1672], ["S", "2i", 0.4126, 0.3674, 0.612]], "relaxed_in": "r²SCAN+rVV10", "starting_structure": "a measured one from the Crystallography Open Database"}, "values": {"conductivity_W_per_m_K": null}, "ground_state": {"method": "r²SCAN+rVV10", "program": "dft", "energy_above_hull_meV_per_atom": 0, "magnetic_order": "ferrimagnetic"}, "notes_on_the_results": {"notes": ["The conductivity isn't settled, since much of the heat would pass by tunnelling between modes, which this method overestimates in a crystal of weakly bound layers, chains or molecules.", "The solution itself came to 0.85 W/(m K), as a mean over directions. That and the figures below may be far off, and count as no values. The force constants were fitted to the forces in 142 randomly displaced supercells, with Born charges found by perturbation theory with PBEsol+U, on the crystal as relaxed in that, with a U of 2.4 eV on V.", "By direction, the solution came to 0.81 W/(m K) along a, 0.92 along b and 0.97 along c, and its principal values are 0.30, 0.88 and 1.38. The lowest lies 32° from the normal to b and c. The lowest isn't settled, since much of it is tunnelling between modes, which this method overestimates across weakly bound layers or chains.", "The heat capacity is 1.69 MJ/(m³ K). In displacements as large as classical thermal motion's, the cubic forces are 23% of the harmonic ones. The strongest bonds set that figure, which says little of a loosely held atom. Over all the modes, most of which carry little heat, the phonons' widths are on average 3.8% of their frequencies, and would be 2.0% without four-phonon scattering. Four-phonon collisions make 25% of the scattering of those that carry the heat.", "Half of the heat is carried by phonons below 29 cm⁻¹, and nine tenths below 143, in a spectrum that reaches 643 and whose widest gap runs from 337 to 383. Half is carried by free paths of over 14 nm, in modes that hold 0.43% of the heat capacity. Half is carried by phonons that are faster than 2.1 km/s, and half by those that live longer than 6.4 ps. These medians follow whichever modes still carry the heat, so more scattering can raise them.", "By frequency, in steps of 25 cm⁻¹ from zero, the shares of the heat are 39, 31, 10, 4, 3, 3, 2, 1 and 2%, with 4% above 225. By branch, counted from the lowest at each wavevector, the first 6 carry 23, 24, 19, 3, 1 and 2%, and the other 108 together 27%.", "These are the 8 modes with the largest shares of the heat on this mesh of 125 wavevectors, each with its number of equivalent wavevectors, its frequency, speed and lifetime, and their joint share: branch 3 at q = (0, 0, 1/5), ×2, 22 cm⁻¹, 4.3 km/s, 18 ps, 6.7%; branch 1 at q = (1/5, 0, 0), ×2, 12 cm⁻¹, 2.9 km/s, 26 ps, 5.1%; branch 2 at q = (0, 0, 1/5), ×2, 15 cm⁻¹, 3.0 km/s, 22 ps, 3.8%; branch 3 at q = (0, 1/5, 1/5), ×2, 34 cm⁻¹, 4.2 km/s, 8.0 ps, 3.0%; branch 3 at q = (1/5, 0, 0), ×2, 26 cm⁻¹, 3.5 km/s, 9.0 ps, 2.8%; branch 2 at q = (1/5, 0, 1/5), ×2, 24 cm⁻¹, 3.0 km/s, 13 ps, 2.8%; branch 2 at q = (1/5, 1/5, 1/5), ×2, 28 cm⁻¹, 2.9 km/s, 12 ps, 2.5%; branch 2 at q = (0, 1/5, 0), ×2, 22 cm⁻¹, 2.9 km/s, 11 ps, 2.3%. The modes nearest Γ also stand for the longer waves that the mesh misses, so their shares, and those of the lowest frequencies, depend on the mesh. The four-phonon rates are sampled at random, so the lifetime and share of a mode that is scattered mostly that way can be far off.", "It would be 32% higher without four-phonon scattering, the same with one isotope of each element, and the same by relaxation times. Tunnelling between modes gives 32% of it, or 0.27 W/(m K), which is left out of the shares of the heat above. Our own correction for the longest sound waves, which phono3py's mesh samples poorly, gives 13% of the conductivity. In grains of 100 nm, whose walls scatter every phonon, it is 0.74 W/(m K), or 87% as much. That includes 0.27 W/(m K) of tunnelling, which was calculated again with the walls' scattering added to the modes' widths. Of the heat in those grains, tunnelling aside, half is carried below 34 cm⁻¹ and nine tenths below 160, and the lowest three branches carry 59%. Tunnelling isn't calculated again for the mean values without four-phonon scattering and with one isotope of each element, but is held at 0.27 W/(m K).", "By the fitted force constants, the lowest optical mode at Γ is 43 cm⁻¹, with 79% of its kinetic energy on S (17% on S8 and 17% on S3) and 15% on P; and the lowest mode of the waves that double the cell, at q = (1/2, 0, 1/2), is 17 cm⁻¹, moving the atoms mostly along b, with 64% of its kinetic energy on S, 19% on P and 16% on V. Under 40 cm⁻¹ the fit can be off by tens of cm⁻¹, and can hide a weak instability. A mode can be low because its atoms are heavy, so these shares needn't show which atom is held most loosely.", "A separate calculation of its harmonic spectrum, by frozen waves, found no imaginary mode at its own wavevectors.", "The remaining notes are on the crystal's structure and ground state.", "Its opposed V moments are equal, as in an antiferromagnet, and it counts as ferrimagnetic only because no symmetry relates their sites."]}, "run_times": {"this_property": ["Drawing of randomly displaced supercells: 6 s on 4 vCPUs (AMD EPYC).", "r²SCAN+rVV10 single point, 146 runs (spin-polarised): from 19 s (114 atoms, 2 k-points) to 17 min (190 atoms, 2×2×2 k-mesh) on 16 vCPUs, summing to 5.6 h.", "PBEsol+U single point, 2 runs (38 atoms, 12 k-points, spin-polarised): 13 to 14 s each on 16 vCPUs (AMD EPYC).", "PBEsol+U search for the lowest filling of the orbitals (38 atoms, 4 k-points, spin-polarised, light settings): 3.0 min on 4 vCPUs (AMD EPYC).", "PBEsol+U relaxation, 2 runs (38 atoms, spin-polarised): 50 s (48 k-points, 2 steps) and 92 s (12 k-points, 13 steps) on 16 vCPUs (AMD EPYC).", "PBEsol+U single point with band energies, 3 runs (38 atoms, 48 k-points, spin-polarised): from 75 s (bands at 30 k-points) to 2.0 min (bands at 75 k-points) on 16 vCPUs (AMD EPYC), summing to 4.9 min.", "PBEsol+U DFPT permittivity and Born charges with their ground state (38 atoms, 36 k-points, further k-points of its own for the field's response, spin-polarised): 23 min on 16 vCPUs (Intel Xeon).", "phono3py and FourPhonon, phonon Boltzmann transport with three-phonon scattering and randomly sampled four-phonon processes, after a fit of force constants to given forces (38 atoms, 125 three-phonon q-points): 48 min on 32 vCPUs (AMD EPYC).", "Together these used 124 vCPU-hours."]}}